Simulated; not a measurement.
{"formula": "Sr2Pt(OH)8", "space_group": "P2_1/c", "property": "point defect", "of": {"defect": "interstitial Pt"}, "method": {"name": "r²SCAN supercell at one k-point, searched from several starting structures in PBEsol, corrected for its size, and set against HSE06's band edges", "program": "VASP 6.6.1, with our DFT code for the band edges and the permittivity, and pydefect 0.10.1 for the correction"}, "notes": ["Charges from +4 to −2 were calculated, in a supercell of 114 atoms whose images lie 10.0 Å apart. There, at one mean-value k-point, away from Γ, VASP relaxed 13 defect structures with PBEsol, and then, with r²SCAN, the best at each charge that the defect held. A relaxation stops, often at its first step in the second functional, once it is predicted to gain under 4 meV more in the first or 8 meV in the second, and that gain is counted. One that runs out of steps may have up to 50 meV left. The size correction (after Kumagai and Oba) uses a static permittivity of 6.8 to 9.0 by axis.", "The band edges are HSE06's, by our DFT code, 4.6 eV apart. Aligned by the mean electrostatic potential, HSE06's valence-band top lies 1.00 eV below r²SCAN's, and its conduction-band bottom 0.54 eV above r²SCAN's, whose gap is 3.03 eV with the supercell's settings. These values leave out spin–orbit coupling, which narrows the ground state's gap by 0.02 eV. Unless it is said below, a deep level stays put while those edges move, so its depth changes by that edge's shift.", "Each charge's spin was chosen at a k-point that splits degenerate levels, and in PBEsol unless another came close there, so a higher one may be the true one. Only its likeliest places were calculated, so a lower one may have been missed. Only the nearest neighbours are listed, so longer bonds may be left out.", "The remaining notes are on the crystal's structure and ground state.", "In our tests on compounds of Rh, Ir, Pd, Pt or Au with oxygen or a halogen, the gap in r²SCAN was typically 30 to 50% narrower than HSE06's, which may itself be too wide."], "caution": "Some of these results are doubtful; see the notes after them.", "structure": {"cell": {"a": 5.973, "b": 11.013, "c": 5.987, "beta": 113.07}, "sites": [["Sr", "4e", 0.2726, 0.1277, 0.6049], ["Pt", "2a", 0, 0, 0], ["O", "4e", 0.0173, 0.1691, 0.8747], ["O", "4e", 0.118, 0.5616, 0.2478], ["O", "4e", 0.3471, 0.0263, 0.2354], ["O", "4e", 0.4423, 0.7298, 0.4725], ["H", "4e", 0.1471, 0.6924, 0.734], ["H", "4e", 0.2398, 0.6253, 0.3354], ["H", "4e", 0.3643, 0.7396, 0.0751], ["H", "4e", 0.4106, 0.0872, 0.1586]], "relaxed_in": "r²SCAN", "starting_structure": "a calculated one from the Materials Project"}, "values": {"stable_charges": null, "transition_levels": null, "formation_energy_with_fermi_level_at_valence_band_top_eV": null, "formation_energy_with_fermi_level_in_mid_gap_eV": null}, "ground_state": {"method": "r²SCAN", "program": "our DFT code", "energy_above_hull_meV_per_atom": 0, "magnetic_order": "none"}, "notes_on_the_results": {"notes": ["The defect's levels aren't settled, since at a charge of +4, +1, −1 and −2 a run didn't finish or didn't settle.", "The study goes on without counting those runs of the defect, so none of the numbers below is settled. That leaves no calculated state at a charge of +4, −1 and −2, though one there may be stable. It may lie far lower, so any formation energy below may be far too high, and any charge beyond those that were calculated is a guess. As the Fermi level rises through the gap, the defect's charge goes from +2 to 0. (+2/0) lies 2.14 eV above the valence-band top and 2.44 eV below the conduction-band bottom. It takes more than one electron at once (negative U), and there the charge +1 lies 0.50 eV higher.", "At a charge of +2, it has 4 O at 2.02 to 2.06 Å and 3 H at 2.43 to 2.47 Å, and one Sr atom has moved 1.3 Å away from it. At a charge of 0, it has 5 H at 1.95 to 2.60 Å, 2 O at 2.00 to 2.04 Å and 1 Sr at 2.75 Å, and one Sr atom has moved 0.7 Å away from it.", "Formation energy, not settled: 4.10 eV with the Fermi level in mid-gap (−0.17 eV at the valence-band top and 4.10 eV at the conduction-band bottom), under the conditions of growth that favour the defect most, with a chemical potential, counted from the element at 0 K, of 0.00 eV for Pt, in equilibrium with elemental Pt. Under the conditions that favour it least, it costs 0.43 eV more. Where the energy is below zero, the defect would form until it had moved the Fermi level.", "At a charge of +1 the defect can capture a hole from the valence-band top, which frees 2.63 eV. Its luminescence isn't settled, since its levels aren't, so these numbers are only for information. The atoms then move, by 5.3 amu^½ Å in mass-weighted distance, and give 1.37 eV to phonons, so the emission peaks at 1.26 eV. Of that relaxation, 0.27 eV is the correction for the cell's size, mostly for the ions' polarisation beyond it. The motion and its forces are only those within the cell. By the forces that set off that motion, the phonons' mean energy is 62 meV, and so the Huang–Rhys factor is 22. That makes the band 0.68 eV wide at half its height in the cold, and 0.75 eV at 300 K. The two states' parabolas cross 0.29 eV up, which is the classical barrier to capture without light. Any error in HSE06's gap passes into these energies. This capture is at the level (+2/+1), 2.63 eV above the valence-band top and 1.94 eV below the conduction-band bottom. That isn't among the levels above, since the state at a charge of +1 misses being stable by 0.50 eV where it comes nearest. In that state, with one unpaired electron and 61% of the atoms' spin on one Pt, it has 4 O at 2.00 to 2.11 Å and 1 H at 2.40 Å, and one Sr atom has moved 1.4 Å away from it.", "At a charge of +4, +1, −1 and −2 at least one starting structure didn't settle, or rearranged the whole cell, and is left out. Where Pt has a partly filled d or f shell, its levels are less sure, since r²SCAN misplaces such a shell."], "on_the_method": {"known_error": "This sort of defect wasn't checked systematically, but donors' levels deeper than 0.1 eV were 0.4 eV from measured ones on average, and anion vacancies' 0.6 eV; formation energies were 0.5 eV off for Schottky and Frenkel pairs, nearly all in halides, and a like calculation of neutral oxygen vacancies was 0.8 eV off."}}, "run_times": {"this_property": ["Our DFT code, r²SCAN single point (38 atoms, 24 k-points): 15 s on 4 vCPUs (Intel Xeon).", "Our DFT code, HSE06 single point with band energies (38 atoms, 18 k-points, bands at 4 k-points): 2.6 min on 16 vCPUs (Intel Xeon).", "Our DFT code, r²SCAN single point with band energies (38 atoms, 60 k-points, bands at 4 k-points): 21 s on 16 vCPUs (Intel Xeon).", "Our DFT code, r²SCAN DFPT Γ-point phonons, permittivity and Born charges with their ground state (38 atoms, 24 k-points, further k-points of its own for the field's response): 82 s on 16 vCPUs (Intel Xeon).", "pydefect, finite-size charge corrections, 14 runs: 2 to 3 s each on 4 vCPUs, summing to 30 s.", "Its runs, timed or not, include those on the perfect crystal, and any on an element, but not those behind its hull of competing phases."]}}